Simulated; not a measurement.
{"formula": "Mg3Pd2AuIn3", "space_group": "P-62m", "property": "Mössbauer parameters", "of": {"nucleus": "197Au"}, "method": {"name": "r²SCAN", "program": "dft", "known_error": "Those of linear gold(I) were 11 to 38% too small, and those of square-planar gold(III) up to 1.9 mm/s off, most of all where the measured one is near zero."}, "notes": ["Spin–orbit coupling is left out, which can move the gradients at and beside Au and In. In our tests it moved some heavy elements' by next to nothing, and Bi's in Bi₂Se₃ by over half.", "The line was fitted to shifts from −1.47 to +2.45 mm/s, so one outside that range may be further off."], "structure": {"cell": {"a": 7.682, "c": 3.287}, "sites": [["Mg", "3f", 0.2819, 0, 0], ["Pd", "2c", "1/3", "2/3", 0], ["Au", "1b", 0, 0, 0.5], ["In", "3g", 0.6177, 0, 0.5]], "relaxed_in": "r²SCAN", "starting_structure": "a calculated one from the Alexandria database"}, "values": {"sites": {"Au": {"isomer_shift_mm_per_s": null, "quadrupole_splitting_mm_per_s": 2.05, "Vzz_1e21_V_per_m2": 19.4, "asymmetry": 0, "Vzz_axis": "along c"}}}, "ground_state": {"method": "r²SCAN", "program": "dft", "energy_above_hull_meV_per_atom": 26, "magnetic_order": "none"}, "notes_on_the_results": {"notes": ["The parameters are for atoms at rest. Velocities are for the γ ray of 77.3 keV. The splitting has the sign of eQVzz, for the ground level's tabulated quadrupole moment Q of +547 mb (Stone, IAEA, INDC(NDS)-0833, 2021).", "At Au the isomer shift comes out as +4.95 mm/s.", "By Löwdin's projections in the DFT code, Au's d orbitals hold 9.75 electrons, and dxy + dx²−y² − (dxz + dyz)/2 − dz² is −0.05, with z along the axis of Vzz. These counts move charge from anions to cations, so they compare only between sites with like neighbours, and to about 0.03 electron. A positive imbalance makes Vzz more positive, but uneven p orbitals, which aren't counted, often outweigh it.", "The isomer shift is against a source in Pt, from the density at the nucleus by a straight line that is fitted to the measured shifts of 12 sites. It misses those by nearly a fifth of their range, so the shift isn't given as a value."]}, "run_times": {"this_property": ["r²SCAN single point with electric field gradients (9 atoms, 3,025 k-points): 2.5 min on 4 vCPUs (Intel Xeon).", "r²SCAN single point with electric field gradients on a coarser k-mesh as a check (9 atoms, 1,539 k-points): 80 s on 4 vCPUs (Intel Xeon).", "r²SCAN single point (9 atoms, 735 k-points): 51 s on 4 vCPUs (Intel Xeon).", "Together these used 19 vCPU-minutes."]}}